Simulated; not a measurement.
{"material": "amorphous SiO₂/largely crystalline HfO₂ with an oxide layer of 75% P and 25% Ga", "family": "dipole layers between amorphous silica and largely crystalline hafnia", "design": {"dopant": "P", "codopant": "Ga", "share": 25}, "added_cations_1e14_per_cm2": {"Ga": 1.81, "P": 5.44}, "method": "Learned potentials made this structure. NEP89 quenched the two films, and PET-MAD relaxed them, and then, with every mass set to 25 u, melted the middle of the stack at 5000 K, held it at 3200 K for 4.5 ps, cooled it to 1400 K in 9 ps and then to 100 K, and relaxed it. r²SCAN at 500 eV (PAW, Γ point, dipole correction) then relaxed it for up to 12 steps, towards 0.12 eV/Å. Atoms tagged 0 stayed where the potentials put them, and those tagged 2 moved as one body. The undoped stacks' and crystalline oxides' values were calculated beforehand in the DFT code, with the same PAW files. A threshold shift is the vacuum step of a blank, which is the same stack with a layer of HfO₂, less this stack's. In trials with P alone, no chain of bonds joined the silica to the hafnia in 3 of 16 cells. The shift of such a cell is that of two separate faces with the oxide between them, and not of a bonded gate stack.", "check_against_measurements": "This method missed its check: for six elements, differences between mean shifts were 0.32 V off, where 0.25 was allowed and predicting no change gives 0.44. That supports a large change's direction, and not its size. The other quantities are unchecked. No measured shift was compared for Ga. No measured shift was compared for P.", "limits": "There is no silicon channel, gate metal or fixed charge, and the layer was put at the interface by hand. The potentials have no explicit long-range electrostatics. PET-MAD's energies favour large dipoles more than r²SCAN's do, so it probably exaggerates differences between layers. The slab's free faces can set its gap. The melt's height is fixed by an assumed volume for each oxide, which the added thickness mostly repeats.", "note": "This is one small glass. Its step scatters from glass to glass by 0.6 to 1.2 V, depending on the layer, so only the mean of many is a prediction. A state's shares are as the DFT code divides it among the atoms, and another division would give other shares.", "zero_of_the_shifts": "The blank only adds HfO₂ to HfO₂, which should shift nothing, yet its vacuum step lies 0.26 ± 0.05 V from that of the stack with no layer, for an unknown cause. So the zero of these shifts is unsure by about that much, and those from the blank were mostly more negative than the measured ones.", "threshold_shift_of_all_cells_V": {"mean": -0.287, "standard_error": 0.1, "cells": 124, "mean_from_the_stack_with_no_layer": -0.021}, "r2SCAN": {"vacuum_step_hafnia_less_silica_eV": -3.53, "slab_gap_eV": 2.771, "highest_filled_state_shares": {"Si": 0.01, "O": 0.94, "Hf": 0.01, "Ga": 0.0, "P": 0.04}, "lowest_empty_state_shares": {"Si": 0.0, "O": 0.39, "Hf": 0.61, "Ga": 0.0, "P": 0.0}, "threshold_shift_V": 1.613, "largest_force_left_eV_per_angstrom": 0.1, "dopants": {"Ga": {"effective_coordination_number": 3.83, "oxygen_bond_angstrom": 1.847, "share_of_its_oxygens_on_Si": 0.12, "share_of_its_oxygens_on_Hf": 0.38}, "P": {"effective_coordination_number": 3.94, "oxygen_bond_angstrom": 1.54, "share_of_its_oxygens_on_Si": 0.08, "share_of_its_oxygens_on_Hf": 0.71}}, "Si_O_Si_bridges": 46, "oxygens_on_one_Si": 4, "O_O_bonds": 0}, "structure_from_the_learned_potentials": {"cell_angstrom": [10.5, 10.5, 30.0], "elements": "Si Si O O Si O Si O O O O O Si O O O Si O O O O Si O O Si O O O O O Si O O O O O O Si O O Si O O O Si O O O O O O Si O Si O O O Si O Si Si O Si Si Si Si Si O Si O Si O O O O Hf O Hf O O Hf O O Hf Hf Hf O Hf Hf O Hf O O O O O O O O Hf Hf O O O Hf Hf O Hf O O O O O Hf O O Hf Hf O O O Hf O O O O O Hf O O O Hf Hf O O O O Hf Hf Hf O O O O O Ga O P O O O O P O O Ga P O O O P P O O O O P O O O", "tags": "11101100101010010100111100111001100011101110011100100000011110100000011022212222111112112111122221212221221222112112221111211121112221221121212111111111111111111111111111", "positions_angstrom": [[0.938, 6.648, 13.0], [10.092, 4.262, 11.591], [9.533, 7.827, 9.907], [8.092, 8.083, 7.796], [0.097, 2.428, 9.081], [10.028, 7.096, 13.599], [3.524, 4.917, 7.821], [3.116, 3.634, 6.877], [1.522, 9.75, 10.12], [4.098, 6.416, 5.329], [4.313, 3.331, 11.412], [0.769, 2.7, 5.9], [0.272, 10.478, 10.844], [2.774, 8.664, 6.299], [2.64, 6.227, 7.462], [7.628, 1.609, 9.771], [5.498, 5.743, 5.962], [0.144, 3.508, 10.272], [1.29, 6.825, 5.374], [4.812, 10.078, 5.893], [3.792, 8.616, 10.61], [4.478, 4.795, 10.704], [0.665, 5.399, 12.002], [3.473, 0.793, 10.729], [6.309, 0.128, 6.088], [5.06, 5.32, 7.468], [2.761, 5.098, 16.266], [3.95, 6.066, 11.547], [3.524, 4.667, 9.397], [6.863, 2.955, 7.531], [2.055, 2.389, 6.856], [5.155, 2.06, 9.25], [1.9, 7.648, 12.156], [10.346, 6.828, 7.715], [1.585, 2.335, 8.415], [8.13, 5.674, 8.809], [0.595, 1.001, 12.059], [7.359, 0.787, 11.164], [5.871, 1.188, 11.658], [6.619, 6.899, 5.906], [9.856, 1.657, 12.914], [10.185, 0.951, 9.64], [7.534, 7.168, 11.127], [3.594, 10.123, 8.329], [2.75, 7.057, 6.068], [8.595, 4.798, 11.276], [6.066, 5.041, 10.404], [7.398, 9.695, 10.797], [6.418, 1.572, 5.328], [9.166, 7.465, 5.474], [8.435, 1.259, 12.233], [3.431, 10.082, 6.722], [10.021, 4.987, 5.963], [7.791, 7.989, 6.188], [2.642, 0.963, 6.358], [6.151, 4.342, 5.354], [6.517, 0.387, 7.673], [3.5, 7.598, 11.856], [9.742, 9.431, 11.594], [3.116, 9.935, 9.905], [4.674, 1.866, 10.797], [9.66, 3.036, 7.884], [7.55, 5.668, 10.413], [9.029, 7.041, 8.635], [10.364, 6.546, 6.104], [6.956, 3.012, 5.898], [6.589, 1.735, 8.558], [8.534, 3.008, 5.501], [9.867, 3.431, 6.309], [9.989, 3.264, 12.844], [8.502, 8.516, 10.979], [7.341, 9.453, 5.635], [5.993, 7.409, 24.665], [8.385, 9.158, 22.658], [3.186, 0.408, 24.613], [5.236, 0.467, 19.315], [5.664, 2.159, 22.854], [9.802, 0.405, 23.144], [5.992, 0.409, 24.666], [3.136, 9.16, 22.656], [10.272, 0.301, 18.826], [1.82, 9.744, 15.029], [8.776, 9.45, 18.962], [3.132, 9.903, 16.394], [0.018, 10.355, 15.693], [7.137, 9.158, 24.243], [1.685, 3.886, 20.565], [8.213, 2.261, 20.475], [4.551, 7.409, 23.139], [9.4, 0.385, 21.04], [2.814, 5.453, 20.48], [9.888, 1.201, 14.421], [1.026, 6.161, 19.268], [5.664, 5.658, 22.853], [3.135, 2.16, 22.656], [0.744, 0.405, 24.669], [3.135, 5.662, 22.657], [0.466, 6.325, 16.294], [8.434, 3.91, 24.618], [8.366, 5.458, 20.446], [1.889, 5.656, 24.244], [5.993, 3.91, 24.667], [0.414, 9.157, 22.856], [9.776, 7.247, 20.824], [7.138, 5.658, 24.244], [1.888, 2.156, 24.244], [9.58, 2.127, 19.157], [7.138, 2.158, 24.244], [0.743, 3.907, 24.672], [3.184, 3.908, 24.612], [8.6, 5.553, 18.457], [5.982, 9.096, 19.85], [8.385, 2.16, 22.659], [5.323, 3.694, 19.0], [4.077, 0.379, 21.066], [3.185, 7.409, 24.615], [9.801, 7.406, 23.144], [4.552, 3.91, 23.14], [0.789, 8.777, 19.455], [6.956, 4.057, 20.248], [3.812, 1.267, 15.475], [2.696, 2.242, 20.683], [0.413, 5.656, 22.857], [6.439, 1.747, 15.725], [6.348, 5.041, 17.508], [9.421, 3.934, 21.08], [0.412, 2.157, 22.859], [2.606, 9.468, 20.504], [4.283, 3.946, 20.986], [4.043, 2.126, 19.222], [0.745, 7.406, 24.669], [1.89, 9.155, 24.243], [9.801, 3.906, 23.145], [1.526, 0.65, 20.268], [8.434, 7.409, 24.618], [8.434, 0.407, 24.616], [4.449, 7.31, 20.759], [7.923, 9.49, 20.643], [4.552, 0.41, 23.141], [4.461, 6.048, 16.893], [5.663, 9.159, 22.853], [6.759, 2.05, 18.654], [8.385, 5.661, 22.659], [6.838, 0.67, 20.712], [4.308, 8.057, 13.187], [9.489, 7.115, 15.34], [4.77, 3.083, 16.995], [7.892, 5.098, 17.154], [9.468, 8.789, 15.877], [4.684, 9.03, 15.431], [8.359, 3.706, 16.767], [3.914, 5.18, 18.786], [5.009, 1.73, 16.3], [5.307, 7.313, 18.336], [3.583, 9.596, 18.835], [7.82, 1.95, 17.006], [5.312, 8.045, 14.412], [1.955, 6.337, 14.298], [5.028, 0.507, 17.318], [9.209, 0.804, 17.06], [0.659, 7.379, 20.071], [5.619, 7.598, 19.776], [1.244, 0.092, 17.396], [6.934, 7.038, 20.379], [2.79, 7.447, 16.537], [6.704, 8.281, 14.018], [1.909, 6.313, 15.854], [8.106, 6.094, 16.035], [5.119, 6.637, 15.138], [1.852, 7.439, 21.098]]}, "structure_after_r2SCAN": {"cell_angstrom": [10.5, 10.5, 30.0], "elements": "Si Si O O Si O Si O O O O O Si O O O Si O O O O Si O O Si O O O O O Si O O O O O O Si O O Si O O O Si O O O O O O Si O Si O O O Si O Si Si O Si Si Si Si Si O Si O Si O O O O Hf O Hf O O Hf O O Hf Hf Hf O Hf Hf O Hf O O O O O O O O Hf Hf O O O Hf Hf O Hf O O O O O Hf O O Hf Hf O O O Hf O O O O O Hf O O O Hf Hf O O O O Hf Hf Hf O O O O O Ga O P O O O O P O O Ga P O O O P P O O O O P O O O", "tags": "11101100101010010100111100111001100011101110011100100000011110100000011022212222111112112111122221212221221222112112221111211121112221221121212111111111111111111111111111", "positions_angstrom": [[0.978, 6.616, 12.919], [10.116, 4.253, 11.565], [9.553, 7.844, 9.892], [8.092, 8.083, 7.796], [0.093, 2.4, 9.06], [10.055, 7.043, 13.51], [3.524, 4.917, 7.821], [3.116, 3.634, 6.877], [1.558, 9.736, 10.139], [4.098, 6.416, 5.329], [4.331, 3.32, 11.427], [0.769, 2.7, 5.9], [0.299, 10.468, 10.831], [2.774, 8.664, 6.299], [2.64, 6.227, 7.462], [7.65, 1.609, 9.756], [5.498, 5.743, 5.962], [0.129, 3.45, 10.275], [1.29, 6.825, 5.374], [4.812, 10.078, 5.893], [3.841, 8.599, 10.582], [4.497, 4.77, 10.692], [0.719, 5.393, 11.9], [3.515, 0.762, 10.75], [6.309, 0.128, 6.088], [5.06, 5.32, 7.468], [2.704, 4.963, 16.202], [3.96, 6.037, 11.54], [3.534, 4.65, 9.397], [6.863, 2.955, 7.531], [2.055, 2.389, 6.856], [5.168, 2.063, 9.267], [1.964, 7.652, 12.163], [10.346, 6.828, 7.715], [1.585, 2.335, 8.415], [8.13, 5.674, 8.809], [0.626, 1.011, 12.035], [7.395, 0.806, 11.153], [5.915, 1.206, 11.666], [6.619, 6.899, 5.906], [9.901, 1.683, 12.884], [10.195, 0.911, 9.616], [7.569, 7.169, 11.124], [3.594, 10.123, 8.329], [2.75, 7.057, 6.068], [8.619, 4.798, 11.281], [6.085, 5.03, 10.418], [7.434, 9.706, 10.826], [6.418, 1.572, 5.328], [9.166, 7.465, 5.474], [8.474, 1.307, 12.214], [3.431, 10.082, 6.722], [10.021, 4.987, 5.963], [7.791, 7.989, 6.188], [2.642, 0.963, 6.358], [6.151, 4.342, 5.354], [6.517, 0.387, 7.673], [3.553, 7.578, 11.814], [9.778, 9.423, 11.607], [3.146, 9.926, 9.899], [4.697, 1.856, 10.81], [9.66, 3.036, 7.884], [7.568, 5.663, 10.41], [9.029, 7.041, 8.635], [10.364, 6.546, 6.104], [6.956, 3.012, 5.898], [6.589, 1.735, 8.558], [8.534, 3.008, 5.501], [9.867, 3.431, 6.309], [10.054, 3.292, 12.861], [8.533, 8.52, 10.973], [7.341, 9.453, 5.635], [5.966, 7.244, 24.586], [8.359, 8.993, 22.579], [3.159, 0.243, 24.534], [5.24, 0.295, 19.232], [5.638, 1.994, 22.775], [9.776, 0.24, 23.064], [5.966, 0.244, 24.587], [3.109, 8.994, 22.577], [10.281, 0.134, 18.711], [1.816, 9.596, 14.906], [8.766, 9.297, 18.867], [3.121, 9.752, 16.259], [0.024, 10.245, 15.568], [7.11, 8.993, 24.164], [1.684, 3.72, 20.507], [8.206, 2.09, 20.378], [4.524, 7.243, 23.06], [9.394, 0.202, 20.97], [2.808, 5.281, 20.39], [9.92, 1.174, 14.387], [0.997, 5.989, 19.193], [5.638, 5.493, 22.774], [3.108, 1.994, 22.577], [0.717, 0.24, 24.59], [3.108, 5.496, 22.578], [0.426, 6.227, 16.201], [8.407, 3.744, 24.538], [8.365, 5.287, 20.346], [1.862, 5.49, 24.165], [5.966, 3.744, 24.588], [0.387, 8.992, 22.777], [9.767, 7.098, 20.745], [7.111, 5.492, 24.165], [1.862, 1.991, 24.164], [9.593, 1.956, 19.099], [7.111, 1.992, 24.165], [0.716, 3.741, 24.592], [3.157, 3.743, 24.533], [8.58, 5.392, 18.366], [5.978, 8.919, 19.773], [8.358, 1.994, 22.58], [5.333, 3.535, 18.898], [4.064, 0.213, 20.994], [3.158, 7.244, 24.536], [9.774, 7.241, 23.065], [4.525, 3.744, 23.06], [0.787, 8.603, 19.363], [6.957, 3.896, 20.162], [3.839, 1.109, 15.356], [2.694, 2.076, 20.592], [0.386, 5.491, 22.778], [6.443, 1.582, 15.647], [6.338, 4.879, 17.407], [9.406, 3.769, 21.006], [0.386, 1.992, 22.78], [2.602, 9.305, 20.415], [4.271, 3.791, 20.922], [4.07, 1.964, 19.167], [0.718, 7.241, 24.589], [1.863, 8.99, 24.164], [9.774, 3.741, 23.066], [1.529, 0.489, 20.172], [8.408, 7.244, 24.539], [8.408, 0.242, 24.537], [4.444, 7.147, 20.69], [7.932, 9.306, 20.547], [4.526, 0.245, 23.062], [4.433, 5.875, 16.782], [5.637, 8.994, 22.774], [6.775, 1.897, 18.565], [8.358, 5.495, 22.58], [6.838, 0.492, 20.627], [4.424, 8.012, 13.127], [9.445, 7.021, 15.22], [4.755, 2.92, 16.91], [7.884, 4.946, 17.049], [9.458, 8.692, 15.776], [4.713, 8.853, 15.417], [8.354, 3.555, 16.67], [3.902, 5.002, 18.705], [5.011, 1.567, 16.212], [5.284, 7.13, 18.265], [3.596, 9.425, 18.78], [7.831, 1.797, 16.898], [5.367, 7.899, 14.378], [1.96, 6.234, 14.234], [5.013, 0.364, 17.247], [9.23, 0.667, 16.983], [0.652, 7.213, 19.989], [5.61, 7.425, 19.694], [1.253, -0.081, 17.294], [6.922, 6.858, 20.301], [2.767, 7.306, 16.482], [6.789, 8.106, 14.089], [1.871, 6.191, 15.778], [8.099, 5.95, 15.944], [5.096, 6.469, 15.048], [1.839, 7.269, 21.019]]}, "run_times": ["melt and quench of 2 cells with the learned potential PET-MAD, 64 runs (170 atoms): 2,056 to 5,456 s each on 4 vCPUs (AMD EPYC, Intel Xeon).", "r²SCAN relaxation, 127 runs (170 atoms): 117 to 1,226 s each on 16 vCPUs (AMD EPYC, Intel Xeon).", "HSE06 single point, 4 runs (170 atoms): 515 to 1,251 s each on 16 vCPUs (AMD EPYC, Intel Xeon)."]}